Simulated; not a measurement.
{"formula": "MgNiF4", "space_group": "Cmmm", "property": "Bader charges", "method": {"name": "r²SCAN+U (U = 2.4 eV on Ni), with Bader's analysis of the density", "program": "our DFT code", "known_error": "In our tests on over 100 crystals, our DFT code's and VASP's mean charges of an element differed by 0.01 e in the median, and by about 0.3 e at most, in perchlorates, where our DFT code's match a calculation with all the electrons."}, "notes": ["A Bader charge is not an oxidation state: in a salt it's usually smaller, and in an alloy it also counts how the atoms share the space.", "Our own script averages the atoms' charges, and gives any maximum of the density on a bond between two like atoms of a non-metal or metalloid to those atoms.", "The remaining notes are on the crystal's structure and ground state.", "In our tests on five chlorides and bromides, the gap in r²SCAN with a U was up to 1.5 eV too narrow. We have tested no fluoride, whose gap may be several eV too narrow.", "r²SCAN+U can choose the wrong magnetic order, or give one to a crystal that really has none."], "structure": {"cell": {"a": 6.551, "b": 6.583, "c": 3.063}, "sites": [["Mg", "2a", 0, 0, 0], ["Ni", "2c", 0.5, 0, 0.5], ["F", "4h", 0.1947, 0, 0.5], ["F", "4i", 0, 0.301, 0]], "relaxed_in": "r²SCAN+U (U = 2.4 eV on Ni)", "starting_structure": "a calculated one from the Open Quantum Materials Database"}, "values": {"mean_charges_e": {"Mg": 1.8, "Ni": 1.51, "F": -0.83}, "mean_basin_volumes_Å3": {"Mg": 4.5, "Ni": 8.8, "F": 13.2}}, "ground_state": {"method": "r²SCAN+U", "program": "our DFT code", "energy_above_hull_meV_per_atom": 2, "magnetic_order": "antiferromagnetic"}, "run_times": {"this_property": ["Our DFT code, r²SCAN+U single point with Bader charges (12 atoms, 288 k-points, spin-polarised): 21 s on 16 vCPUs (AMD EPYC)."]}}